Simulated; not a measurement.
{"material": "amorphous SiO₂/largely crystalline HfO₂ with an oxide layer of 75% Dy and 25% B", "family": "dipole layers between amorphous silica and largely crystalline hafnia", "design": {"dopant": "Dy", "codopant": "B", "share": 25}, "added_cations_1e14_per_cm2": {"B": 1.81, "Dy": 5.44}, "method": "Learned potentials made this structure. NEP89 quenched the two films, and PET-MAD relaxed them, and then, with every mass set to 25 u, melted the middle of the stack at 5000 K, held it at 3200 K for 4.5 ps, cooled it to 1400 K in 9 ps and then to 100 K, and relaxed it. r²SCAN in our DFT code at 500 eV (PAW, Γ point, dipole correction) then relaxed it for up to 12 steps, towards 0.12 eV/Å. Atoms tagged 0 stayed where the potentials put them, and those tagged 2 moved as one body. The undoped stacks' and crystalline oxides' values were calculated beforehand in our DFT code, with the same PAW files. A threshold shift is the vacuum step of a blank, which is the same stack with a layer of HfO₂, less this stack's. The learned potential is poor for open 4f shells, so it melted Y in place of Dy, and only the DFT relaxation tells the two apart. There Dy is trivalent, with its 4f electrons held in the core, so their levels are left out of the gap.", "check_against_measurements": "This method missed its check: for six elements, differences between mean shifts were 0.32 V off, where 0.25 was allowed and predicting no change gives 0.44. That supports a large change's direction, and not its size. The other quantities are unchecked. No measured shift was compared for B. Measured with Dy alone, in other stacks: about −0.25 V from a 1 nm cap, of which an unknown share reached the interface (Van Elshocht et al., Journal of Vacuum Science and Technology B 27, 209, 2009).", "limits": "There is no silicon channel, gate metal or fixed charge, and the layer was put at the interface by hand. The potentials have no explicit long-range electrostatics. PET-MAD's energies favour large dipoles more than r²SCAN's do, so it probably exaggerates differences between layers. The slab's free faces can set its gap. The melt's height is fixed by an assumed volume for each oxide, which the added thickness mostly repeats.", "note": "This is one small glass. Its step scatters from glass to glass by 0.6 to 1.2 V, depending on the layer, so only the mean of many is a prediction. A state's shares are as our DFT code divides it among the atoms, and another division would give other shares.", "caution": "Some of these results are doubtful; see the notes after them.", "zero_of_the_shifts": "The blank only adds HfO₂ to HfO₂, which should shift nothing, yet its vacuum step lies 0.26 ± 0.05 V from that of the stack with no layer, for an unknown cause. So the zero of these shifts is unsure by about that much, and those from the blank were mostly more negative than the measured ones. This layer's mean shift is negative from the blank and positive from the stack with no layer, so the calculation doesn't show which way it moves a threshold.", "threshold_shift_of_all_cells_V": {"mean": -0.259, "standard_error": 0.069, "cells": 128, "mean_from_the_stack_with_no_layer": 0.006}, "r2SCAN": {"vacuum_step_hafnia_less_silica_eV": -2.15, "slab_gap_eV": 3.901, "highest_filled_state_shares": {"O": 0.95, "Si": 0.02, "Hf": 0.01, "Dy": 0.03, "B": 0.0}, "lowest_empty_state_shares": {"O": 0.39, "Si": 0.0, "Hf": 0.61, "Dy": 0.0, "B": 0.0}, "threshold_shift_V": 0.505, "largest_force_left_eV_per_angstrom": 0.984, "dopants": {"B": {"effective_coordination_number": 2.95, "oxygen_bond_angstrom": 1.381, "share_of_its_oxygens_on_Si": 0.0, "share_of_its_oxygens_on_Hf": 0.67}, "Dy": {"effective_coordination_number": 5.46, "oxygen_bond_angstrom": 2.267, "share_of_its_oxygens_on_Si": 0.29, "share_of_its_oxygens_on_Hf": 0.71}}, "Si_O_Si_bridges": 44, "oxygens_on_one_Si": 8, "O_O_bonds": 0}, "structure_from_the_learned_potentials": {"cell_angstrom": [10.5, 10.5, 29.0], "elements": "O O O O O O Si Si Si O O O Si O Si Si Si Si O O O O O Si O O O Si O O Si O O O Si O O O Si O O Si O O O O O Si Si O Si O O O O O Si O O Si O Si O Si Si Si O O Si O O O O Hf Hf O Hf Hf O O Hf O O O Hf O O O O O O O Hf O Hf O O O O O Hf Hf O O O Hf Hf Hf O Hf O Hf O O O Hf O Hf O O O O O Hf O O O O O Hf O O Hf O Hf O O O Hf O O Hf Hf O Dy O B Dy O B O Dy O O O O O O O Dy O Dy Dy O", "tags": "11001100000011010001100001110101101101101100000100001011100001010101011112222112122221212122212121222122211211112112121221211112221211111111221211111111111111111111", "positions_angstrom": [[2.352, 6.532, 13.424], [3.03, 5.738, 10.862], [2.245, 6.961, 6.016], [9.739, 0.756, 5.229], [1.674, 2.713, 11.388], [6.261, 9.75, 10.545], [4.377, 3.445, 6.797], [8.325, 4.834, 6.577], [2.793, 5.748, 6.944], [3.972, 4.904, 6.165], [1.731, 2.239, 8.867], [9.006, 8.667, 5.557], [3.53, 0.341, 11.632], [3.838, 4.21, 18.03], [6.05, 4.673, 8.805], [5.348, 8.714, 11.466], [5.438, 9.182, 6.633], [8.047, 7.608, 6.354], [8.058, 1.578, 7.0], [0.634, 5.238, 11.972], [4.236, 7.996, 10.462], [2.16, 9.079, 7.766], [0.265, 2.458, 6.806], [9.608, 6.411, 8.588], [4.755, 3.789, 8.357], [6.909, 3.948, 9.976], [10.032, 10.072, 12.506], [0.403, 10.298, 11.189], [3.973, 8.956, 5.958], [6.108, 4.577, 12.647], [6.451, 1.424, 6.878], [8.627, 4.277, 11.921], [2.849, 4.121, 13.059], [10.213, 9.863, 7.436], [9.87, 4.84, 11.039], [10.301, 3.721, 9.95], [1.187, 9.284, 5.359], [5.476, 5.984, 9.537], [2.28, 2.604, 12.869], [9.506, 5.06, 7.69], [9.397, 6.111, 10.154], [2.237, 5.43, 12.261], [5.422, 9.258, 8.276], [1.712, 4.614, 7.416], [3.032, 2.526, 6.683], [6.487, 8.022, 6.227], [5.645, 2.652, 6.165], [3.972, 6.561, 9.776], [9.346, 2.083, 6.14], [3.34, 6.514, 8.256], [2.411, 8.58, 6.23], [6.914, 4.845, 7.424], [4.416, 9.719, 12.374], [8.411, 7.38, 7.963], [0.455, 9.253, 9.95], [1.966, 10.474, 11.627], [0.745, 2.433, 10.132], [0.404, 7.352, 8.36], [8.251, 6.157, 5.64], [1.647, 2.975, 7.438], [6.047, 0.08, 6.074], [2.734, 6.5, 15.045], [5.942, 1.275, 8.41], [7.084, 3.759, 11.581], [10.173, 9.781, 5.815], [5.446, 0.004, 9.339], [8.738, 3.546, 5.656], [4.09, 0.541, 10.105], [0.667, 8.96, 8.38], [3.632, 1.675, 12.616], [10.343, 1.152, 10.451], [1.124, 2.236, 13.96], [9.392, 9.78, 15.776], [2.22, 4.462, 22.239], [9.217, 4.456, 22.245], [0.468, 0.321, 21.947], [0.473, 7.046, 23.34], [7.594, 8.122, 19.535], [5.806, 9.467, 20.099], [7.471, 5.571, 21.96], [5.777, 2.831, 13.913], [7.471, 0.322, 21.954], [5.722, 5.902, 23.771], [0.452, 3.042, 21.756], [3.969, 1.793, 23.34], [0.494, 6.666, 17.987], [2.218, 0.653, 23.757], [3.688, 6.925, 17.861], [5.717, 3.09, 23.724], [2.064, 9.502, 20.062], [2.228, 8.346, 23.703], [3.987, 8.295, 21.751], [0.464, 1.794, 23.339], [0.488, 9.335, 17.884], [3.978, 7.048, 23.339], [2.028, 5.284, 15.998], [9.224, 8.343, 23.717], [9.179, 6.794, 19.825], [2.224, 5.906, 23.763], [2.212, 3.092, 23.706], [5.723, 9.707, 22.235], [0.417, 8.067, 19.643], [9.22, 0.648, 23.765], [3.972, 0.322, 21.945], [5.728, 8.344, 23.715], [7.289, 3.104, 19.637], [5.853, 0.239, 18.419], [5.723, 4.457, 22.248], [2.511, 1.724, 19.597], [4.04, 3.097, 19.66], [0.722, 4.057, 18.156], [2.264, 5.597, 18.317], [5.714, 0.647, 23.762], [9.273, 9.407, 20.053], [2.27, 4.252, 20.134], [7.467, 1.794, 23.347], [7.762, 1.669, 18.197], [9.219, 9.707, 22.238], [0.208, 1.22, 18.687], [9.226, 5.9, 23.769], [3.977, 3.043, 21.758], [7.502, 9.599, 18.034], [3.975, 5.57, 21.955], [2.097, 0.158, 18.361], [3.982, 9.741, 18.285], [5.632, 1.773, 19.69], [5.873, 7.075, 19.2], [9.21, 3.091, 23.722], [7.465, 3.04, 21.762], [2.221, 9.712, 22.231], [6.307, 4.26, 15.299], [0.469, 5.568, 21.954], [4.07, 8.07, 19.521], [9.517, 4.544, 16.364], [9.281, 0.204, 17.568], [9.265, 3.866, 19.936], [8.539, 7.049, 15.036], [7.4, 4.468, 18.122], [0.706, 2.835, 19.716], [5.699, 4.257, 20.165], [0.467, 8.293, 21.754], [7.475, 7.048, 23.346], [9.377, 5.335, 18.226], [7.477, 8.292, 21.756], [10.462, 7.851, 16.033], [5.006, 1.365, 17.0], [7.825, 7.173, 16.175], [7.884, 3.103, 16.327], [2.229, 6.968, 19.867], [3.908, 1.75, 16.251], [7.354, 1.804, 14.63], [6.286, 6.374, 14.014], [2.002, 7.841, 15.564], [6.725, 2.29, 12.119], [2.604, 1.512, 16.767], [8.456, 7.123, 17.44], [6.479, 7.249, 16.133], [6.134, 7.712, 12.397], [9.734, 1.767, 16.203], [0.972, 3.29, 15.954], [4.107, 2.373, 15.071], [5.396, 5.712, 17.225], [9.365, 0.766, 14.165], [4.331, 6.264, 15.141]]}, "structure_after_r2SCAN": {"cell_angstrom": [10.5, 10.5, 29.0], "elements": "O O O O O O Si Si Si O O O Si O Si Si Si Si O O O O O Si O O O Si O O Si O O O Si O O O Si O O Si O O O O O Si Si O Si O O O O O Si O O Si O Si O Si Si Si O O Si O O O O Hf Hf O Hf Hf O O Hf O O O Hf O O O O O O O Hf O Hf O O O O O Hf Hf O O O Hf Hf Hf O Hf O Hf O O O Hf O Hf O O O O O Hf O O O O O Hf O O Hf O Hf O O O Hf O O Hf Hf O Dy O B Dy O B O Dy O O O O O O O Dy O Dy Dy O", "tags": "11001100000011010001100001110101101101101100000100001011100001010101011112222112122221212122212121222122211211112112121221211112221211111111221211111111111111111111", "positions_angstrom": [[2.785, 6.634, 13.303], [3.145, 5.671, 10.813], [2.245, 6.961, 6.016], [9.739, 0.756, 5.229], [1.949, 2.856, 11.285], [6.348, 9.778, 10.493], [4.377, 3.445, 6.797], [8.325, 4.834, 6.577], [2.793, 5.748, 6.944], [3.972, 4.904, 6.165], [1.731, 2.239, 8.867], [9.006, 8.667, 5.557], [3.672, 0.304, 11.65], [4.648, 4.5, 17.75], [6.05, 4.673, 8.805], [5.472, 8.71, 11.397], [5.438, 9.182, 6.633], [8.047, 7.608, 6.354], [8.058, 1.578, 7.0], [0.797, 5.379, 12.027], [4.298, 7.992, 10.456], [2.16, 9.079, 7.766], [0.265, 2.458, 6.806], [9.608, 6.411, 8.588], [4.755, 3.789, 8.357], [7.005, 3.978, 9.928], [10.24, 9.929, 12.553], [0.54, 10.296, 11.226], [3.973, 8.956, 5.958], [6.299, 4.645, 12.574], [6.451, 1.424, 6.878], [8.766, 4.464, 11.948], [2.898, 4.154, 13.159], [10.213, 9.863, 7.436], [10.043, 4.966, 11.08], [10.432, 3.795, 10.036], [1.187, 9.284, 5.359], [5.525, 6.003, 9.509], [2.504, 2.62, 12.752], [9.506, 5.06, 7.69], [9.49, 6.176, 10.172], [2.427, 5.478, 12.258], [5.422, 9.258, 8.276], [1.712, 4.614, 7.416], [3.032, 2.526, 6.683], [6.487, 8.022, 6.227], [5.645, 2.652, 6.165], [4.025, 6.569, 9.747], [9.346, 2.083, 6.14], [3.34, 6.514, 8.256], [2.411, 8.58, 6.23], [6.914, 4.845, 7.424], [4.564, 9.675, 12.369], [8.411, 7.38, 7.963], [0.493, 9.342, 9.927], [2.106, 10.455, 11.634], [0.864, 2.493, 10.186], [0.404, 7.352, 8.36], [8.251, 6.157, 5.64], [1.647, 2.975, 7.438], [6.047, 0.08, 6.074], [3.442, 6.734, 14.837], [5.942, 1.275, 8.41], [7.273, 3.844, 11.508], [10.173, 9.781, 5.815], [5.484, 0.004, 9.32], [8.738, 3.546, 5.656], [4.152, 0.526, 10.108], [0.667, 8.96, 8.38], [3.801, 1.663, 12.575], [10.483, 1.255, 10.697], [1.365, 2.194, 13.821], [10.118, 9.99, 15.683], [3.057, 4.719, 21.944], [10.054, 4.712, 21.95], [1.305, 0.577, 21.652], [1.31, 7.302, 23.045], [8.389, 8.371, 19.223], [6.604, 9.72, 19.825], [8.308, 5.828, 21.665], [6.403, 2.995, 13.947], [8.308, 0.579, 21.659], [6.559, 6.158, 23.476], [1.289, 3.299, 21.461], [4.806, 2.049, 23.045], [1.285, 6.931, 17.718], [3.055, 0.909, 23.462], [4.507, 7.183, 17.587], [6.554, 3.347, 23.429], [2.913, 9.73, 19.794], [3.065, 8.602, 23.408], [4.824, 8.551, 21.456], [1.301, 2.05, 23.044], [1.322, 9.582, 17.639], [4.815, 7.304, 23.044], [2.771, 5.556, 15.841], [10.061, 8.599, 23.422], [9.988, 7.065, 19.551], [3.061, 6.162, 23.468], [3.048, 3.349, 23.411], [6.56, 9.964, 21.94], [1.237, 8.307, 19.352], [10.057, 0.904, 23.47], [4.81, 0.579, 21.65], [6.565, 8.6, 23.42], [8.109, 3.374, 19.401], [6.614, 0.551, 18.273], [6.56, 4.713, 21.952], [3.313, 1.956, 19.375], [4.888, 3.266, 19.303], [1.503, 4.313, 17.88], [3.079, 5.835, 18.029], [6.552, 0.904, 23.467], [10.074, 9.692, 19.711], [3.129, 4.484, 19.834], [8.304, 2.05, 23.052], [8.474, 1.933, 17.973], [10.056, 9.963, 21.942], [0.988, 1.444, 18.544], [10.063, 6.157, 23.474], [4.814, 3.3, 21.463], [8.22, 9.885, 17.786], [4.812, 5.826, 21.66], [2.865, 0.405, 18.135], [4.781, 10.013, 17.999], [6.52, 1.98, 19.662], [6.679, 7.33, 18.936], [10.048, 3.347, 23.427], [8.302, 3.297, 21.466], [3.058, 9.968, 21.936], [7.042, 4.494, 15.178], [1.306, 5.825, 21.659], [4.85, 8.332, 19.226], [10.3, 4.822, 16.083], [10.044, 0.44, 17.437], [10.092, 4.149, 19.678], [9.354, 7.286, 14.765], [8.226, 4.754, 17.884], [1.542, 3.101, 19.441], [6.5, 4.507, 19.851], [1.304, 8.55, 21.459], [8.312, 7.304, 23.051], [10.191, 5.608, 17.97], [8.314, 8.548, 21.461], [11.243, 8.105, 15.777], [5.441, 2.045, 17.303], [8.607, 7.413, 15.878], [8.684, 3.374, 16.152], [3.032, 7.217, 19.584], [4.465, 2.152, 16.273], [7.954, 1.948, 14.634], [6.964, 6.491, 13.774], [2.81, 8.124, 15.339], [7.108, 2.366, 12.113], [3.129, 1.868, 16.596], [9.218, 7.382, 17.169], [7.256, 7.457, 15.819], [6.411, 7.729, 12.197], [10.444, 2.006, 16.107], [1.619, 3.577, 15.673], [4.765, 2.524, 14.998], [6.233, 5.957, 17.019], [9.903, 0.9, 14.072], [5.032, 6.462, 14.839]]}, "notes_on_the_results": {"known_limit": "Where our DFT code holds a lanthanide's 4f shell in the core, it uses pslibrary's PAW files with an added f projector. That projector was set by agreement with VASP, so a repeat in VASP isn't wholly independent. "}, "run_times": ["melt and quench of 2 cells with the learned potential PET-MAD, 64 runs (164 atoms): 3,274 to 5,510 s each on 4 vCPUs (AMD EPYC).", "r²SCAN relaxation in our DFT code, 128 runs (164 atoms): 138 to 979 s each on 16 vCPUs (AMD EPYC, Intel Xeon).", "HSE06 single point in our DFT code, 4 runs (164 atoms): 504 to 807 s each on 16 vCPUs (AMD EPYC)."]}